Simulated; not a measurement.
{"formula": "Sc2GeTe4", "space_group": "C2/m", "property": "point defect", "of": {"defect": "interstitial H"}, "method": {"name": "r²SCAN+rVV10 supercell at one k-point, searched from several starting structures in PBEsol, corrected for its size, and set against HSE06's band edges", "program": "VASP 6.6.1, with our DFT code for the band edges and the permittivity, and pydefect 0.10.1 for the correction", "known_error": "Hydrogen's levels were 0.07 eV from measured ones on average in eight semiconductors; formation energies were 0.5 eV off for Schottky and Frenkel pairs, nearly all in halides, and a like calculation of neutral oxygen vacancies was 0.8 eV off."}, "notes": ["Charges from +1 to −1 were calculated, in a supercell of 56 atoms whose images lie 11.0 Å apart. There, at one mean-value k-point, away from Γ, VASP relaxed twelve defect structures with PBEsol, and then, with r²SCAN+rVV10, the best at each charge that the defect held. A relaxation stops, often at its first step in the second functional, once it is predicted to gain under 4 meV more in the first or 8 meV in the second, and that gain is counted. One that runs out of steps may have up to 50 meV left. The size correction (after Kumagai and Oba) uses a static permittivity of 24 to 72 by axis.", "H₂ is taken as no richer than at 1000 K and 1 bar, and all else is at 0 K.", "Only its likeliest places were calculated, so a lower one may have been missed. Only the nearest neighbours are listed, so longer bonds may be left out.", "The remaining notes are on the crystal's structure and ground state.", "With spin–orbit coupling a gap in r²SCAN+rVV10 is usually too narrow, so it needn't be nearer the real one than the gap without."], "caution": "The crystal's structure or ground state is in some doubt; see the notes after the results.", "structure": {"cell": {"a": 15.418, "b": 4.139, "c": 7.21, "beta": 116.27}, "sites": [["Sc", "4i", 0.2596, 0, 0.2782], ["Ge", "2a", 0, 0, 0], ["Te", "4i", 0.1211, 0, 0.4554], ["Te", "4i", 0.3653, 0, 0.0242]], "relaxed_in": "r²SCAN+rVV10", "starting_structure": "a calculated one from the Alexandria database"}, "values": {"host_band_gap_eV": 0.8, "stable_charges": [1, -1], "transition_levels": [{"charges": "+1/-1", "above_valence_band_eV": 0.24, "below_conduction_band_eV": 0.56}], "formation_energy_with_fermi_level_at_valence_band_top_eV": {"+1": 1.35, "-1": 1.83}, "formation_energy_with_fermi_level_in_mid_gap_eV": 1.44, "growth_for_these_energies": {"favours_the_defect": "most", "chemical_potentials_from_elements_at_0_K_eV": {"H": -0.71}, "in_equilibrium_with": ["H₂ gas at 1000 K and 1 bar"]}}, "ground_state": {"method": "r²SCAN+rVV10", "program": "our DFT code", "energy_above_hull_meV_per_atom": 52, "magnetic_order": "none"}, "notes_on_the_results": {"notes": ["Aligned by the mean electrostatic potential, HSE06's valence-band top lies 0.12 eV below r²SCAN+rVV10's, and its conduction-band bottom 0.21 eV above r²SCAN+rVV10's, whose gap is 0.47 eV with the supercell's settings. These values leave out spin–orbit coupling, which narrows the ground state's gap by 0.12 eV. Unless it is said below, a deep level stays put while those edges move, so its depth changes by that edge's shift.", "The level (+1/−1) takes more than one electron at once (negative U), and there the charge 0 lies 0.24 eV higher by a hydrogen-like estimate.", "At a charge of +1, it has 1 Te at 1.78 Å. At a charge of −1, it has 3 Sc at 2.02 to 2.10 Å.", "The remaining notes are on the crystal's structure and ground state.", "In r²SCAN+rVV10, a gap as narrow as this crystal's is often half the real one, or less."]}, "run_times": {"this_property": ["Our DFT code, r²SCAN single point, 2 runs (7 atoms): 8 s (48 k-points) and 14 s (200 k-points) on 4 vCPUs.", "Our DFT code, r²SCAN single point with band energies, 3 runs (7 atoms, 135 k-points): from 15 s (bands at 205 k-points) to 39 s (bands at 52 k-points) on 4 vCPUs, summing to 74 s.", "Our DFT code, HSE06 single point with band energies (7 atoms, 80 k-points, bands at 5 k-points): 1.9 min on 16 vCPUs (AMD EPYC).", "Our DFT code, r²SCAN single point with band energies (7 atoms, 108 k-points, bands at 4 k-points): 11 s on 4 vCPUs (AMD EPYC).", "Our DFT code, r²SCAN DFPT Γ-point phonons, permittivity and Born charges with their ground state (7 atoms, 135 k-points, 525-point k-mesh for the density and further k-points of its own for the field's response): 1.7 min on 16 vCPUs (Intel Xeon).", "pydefect, finite-size charge corrections, 12 runs: 2 to 3 s each on 4 vCPUs (AMD EPYC), summing to 25 s.", "Its runs, timed or not, include those on the perfect crystal, and any on an element, but not those behind its hull of competing phases."]}}